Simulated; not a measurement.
{"formula": "CeHgBr6", "space_group": "P-31m", "property": "effective masses", "method": {"name": "r²SCAN+rVV10 without spin–orbit coupling or phonons, as the bare bands' conductivity masses, averaged over each edge's carriers at 300 K", "program": "The DFT code and BoltzTraP2 26.3.1"}, "notes": ["A carrier's mass is the harmonic mean over directions.", "The distance to the next band is the least at one k-point, among the states within 0.1 eV of the edge.", "A density-of-states mass gives the effective density of states at 300 K, and can lie under the conductivity mass where a band isn't parabolic.", "Spin–orbit coupling on its heavy atoms can change the masses markedly.", "Values are capped at 50 mₑ. A heavier mass is only rough, and the interpolation's noise can make it far too light.", "Coordinates of k are in the reciprocal axes of the conventional cell.", "The remaining notes are on the crystal's structure and ground state.", "r²SCAN leaves the 4f electron of trivalent Ce at the Fermi level, which can make an insulator a metal. A partly filled 4f shell has several states in r²SCAN, and a calculation can end in one that is up to 0.1 eV per atom above the lowest.", "The gap of a halide in r²SCAN+rVV10 is typically 25 to 35% too narrow, by our tests.", "With spin–orbit coupling a gap in r²SCAN+rVV10 is usually too narrow, so it needn't be nearer the real one than the gap without."], "caution": "Some of these results are doubtful; see the notes after them.", "structure": {"cell": {"a": 6.7, "c": 6.891}, "sites": [["Ce", "1a", 0, 0, 0], ["Hg", "1b", 0, 0, 0.5], ["Br", "6k", 0.3314, 0, 0.2469]], "relaxed_in": "r²SCAN+rVV10", "starting_structure": "a calculated one from the Alexandria database"}, "values": {"electron_mass_mₑ": "over 50", "electron_masses_by_direction_mₑ": {"in the ab plane": "over 50", "along c": "over 50"}, "electron_density_of_states_mass_mₑ": 31, "effective_density_of_conduction_states_at_300_K_per_cm3": 4.4e+21, "conduction_bottom_at": "near k = (0.33, 0.33, 0.28)", "distance_to_the_next_conduction_band_eV": 0.12, "hole_mass_mₑ": 3.1, "hole_masses_by_direction_mₑ": {"in the ab plane": 2.8, "along c": 3.7}, "hole_density_of_states_mass_mₑ": 13, "effective_density_of_valence_states_at_300_K_per_cm3": 1.2e+21, "valence_top_at": "near k = (0.26, −0.13, 0.15)", "distance_to_the_next_valence_band_eV": 0.0}, "ground_state": {"method": "r²SCAN+rVV10", "program": "dft", "energy_above_hull_meV_per_atom": 57, "magnetic_order": "none"}, "notes_on_the_results": {"notes": ["Electrons, whose edge lies at a point near k = (0.33, 0.33, 0.28): 260 mₑ in the ab plane and 1100 along c, with a harmonic mean of 350. Their density-of-states mass, with all bands and valleys, is 31.4 mₑ. At the edge's own wavevector, the next band lies 0.21 eV higher. Among the states within 0.1 eV of the edge, that vertical distance falls to about 0.12 eV.", "The valence band comes within 0.02 eV of its top at a point near k = (0.22, −0.11, 0.17) too.", "HSE06 puts the conduction bottom at M, so the electrons' masses may differ from these.", "With spin–orbit coupling the conduction bottom is at Γ, so the electrons' masses may differ from these.", "The gap of these bands, 1.22 eV, is well under HSE06's with spin–orbit coupling, 2.10, so their edges may be other states than the real ones, or have other shapes.", "The conduction band may be cerium's 4f, which r²SCAN misplaces.", "The remaining notes are on the crystal's structure and ground state.", "The crystal's relaxation began in space group C2/m with 8 atoms in the primitive cell, and ended within 0.03 Å of the higher symmetry of space group P-31m.", "Its Ce comes out tetravalent, with no moment, which is doubtful in a compound without N, O, F or Cl: in our tests Ce was trivalent in all 30 such compounds that had a gap and a measured structure, though most of their formulas ask for that. So the real crystal, if it exists, may have moments on Ce, and then a narrower gap or none, whatever the method's usual error."], "on_the_method": {"known_error": "We have no test on bands as narrow as its electrons' and holes', whose masses depend strongly on the functional, and whose real carriers often hop as small polarons."}}, "run_times": {"this_property": ["r²SCAN+rVV10 single point with band energies, 5 runs (8 atoms, 36 k-points): from 5 s (bands at 63 k-points) to 19 s (bands at 320 k-points) on 16 vCPUs (Intel Xeon), summing to 67 s.", "r²SCAN+rVV10 single point with band energies, 2 runs (8 atoms, 36 k-points): 12 s (bands at 2 k-points) and 15 s (bands at 27 k-points) on 4 vCPUs (Intel Xeon).", "BoltzTraP2, band interpolation and Boltzmann transport (8 atoms, 13 bands, 611 irreducible k-points): 31 s on 4 vCPUs (Intel Xeon).", "Together these used 22 vCPU-minutes."]}}